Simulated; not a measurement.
{"formula": "La2BiAsO6", "space_group": "Cmc2_1", "property": "phonon spectrum", "method": {"name": "harmonic phonons by finite displacements in r²SCAN", "program": "Our DFT code for the forces and phonopy 4.13 for the interpolation, with our own scripts for the force constants and sums", "known_error": "In our tests of r²SCAN, 11 of 136 crystals with a measured structure had an imaginary mode, and in 7 crystals whose lowest mode was at 20i to 73i cm⁻¹, VASP's lay within 9 cm⁻¹ of it."}, "notes": ["The force constants are from frozen waves at 6 distinct wavevectors, on a superlattice that is at least 12 Å across.", "The LO–TO splitting is from Born charges and ε∞ found by perturbation theory in our DFT code with r²SCAN.", "The optical frequencies at Γ are without the shift of the longitudinal modes.", "The zone's boundary is listed only where a wave doubles the cell.", "The dispersion's lines are in the reciprocal axes of the conventional cell, and run from Γ up to the wave that doubles the primitive cell. A point with * is interpolated, which is least sure for the lowest branches, and can make a real mode imaginary. At ζ = 0 the longitudinal modes have their shift for that direction.", "A negative frequency is an imaginary one.", "Wavevectors q are in the reciprocal axes of the conventional cell. After ≡ comes the shortest equivalent one.", "The vibrations are calculated without spin–orbit coupling, which can shift them with such heavy atoms.", "The remaining notes are on the crystal's structure and ground state.", "With spin–orbit coupling a gap in r²SCAN is usually too narrow, so it needn't be nearer the real one than the gap without."], "caution": "Some of these results are doubtful; see the notes after them.", "structure": {"cell": {"a": 9.346, "b": 11.595, "c": 6.22}, "sites": [["La", "8b", 0.2, 0.1126, 0], ["Bi", "4a", 0, 0.4023, 0.004], ["As", "4a", 0, 0.17, 0.4378], ["O", "4a", 0, 0.0457, 0.2578], ["O", "4a", 0, 0.2281, 0.8979], ["O", "8b", 0.1458, 0.2492, 0.3253], ["O", "8b", 0.1681, 0.4697, 0.7921]], "relaxed_in": "r²SCAN", "starting_structure": "a calculated one from the Open Quantum Materials Database"}, "values": {"has_imaginary_modes": true, "most_imaginary_frequency_cm-1": -67, "most_imaginary_at": "q = (1, 0, 0) ≡ (0, 1, 0)", "highest_frequency_cm-1": 716, "optical_frequencies_at_gamma_cm-1": [-55, 57, 65, 71, 82, 82, 88, 94, 97, 97, 109, 112, 114, 118, 139, 142, 147, 161, 171, 174, 179, 185, 195, 199, 214, 216, 222, 233, 238, 254, 257, 263, 268, 274, 274, 307, 311, 325, 334, 335, 365, 366, 372, 392, 420, 428, 440, 479, 492, 517, 524, 549, 560, 578, 612, 677, 692], "highest_longitudinal_frequency_at_gamma_cm-1": 711, "frequencies_at_zone_boundary_cm-1": {"q = (1, 0, 0) ≡ (0, 1, 0)": [-67, -17, 43, 64, 71, 80, 80, 84, 85, 87, 92, 99, 102, 109, 117, 118, 136, 137, 139, 149, 152, 155, 159, 169, 176, 182, 213, 216, 223, 228, 233, 244, 254, 268, 271, 283, 294, 298, 308, 310, 332, 341, 349, 358, 369, 373, 403, 419, 446, 448, 457, 476, 539, 542, 564, 575, 584, 625, 687, 716], "q = (1/2, 1/2, 0)": [-37, -33, 44, 52, 60, 61, 65, 80, 91, 94, 97, 102, 109, 110, 112, 118, 120, 126, 137, 150, 163, 170, 173, 174, 185, 187, 199, 200, 222, 235, 236, 243, 262, 263, 269, 278, 286, 306, 307, 314, 326, 334, 334, 364, 375, 392, 405, 422, 435, 438, 472, 489, 530, 538, 552, 566, 615, 630, 690, 697], "q = (1, 0, 1/2)": [23, 23, 64, 64, 73, 73, 82, 82, 84, 84, 94, 94, 109, 109, 111, 111, 140, 140, 142, 142, 157, 157, 162, 162, 185, 185, 210, 210, 233, 233, 252, 252, 256, 256, 286, 286, 296, 296, 316, 316, 322, 322, 350, 350, 362, 362, 410, 410, 459, 459, 466, 466, 524, 524, 576, 576, 597, 597, 698, 698], "q = (0, 0, 1/2)": [30, 30, 47, 47, 58, 58, 75, 75, 76, 76, 86, 86, 104, 104, 113, 113, 139, 139, 145, 145, 170, 170, 172, 172, 194, 194, 213, 213, 213, 213, 249, 249, 249, 249, 268, 268, 270, 270, 328, 328, 331, 331, 361, 361, 364, 364, 413, 413, 464, 464, 484, 484, 520, 520, 574, 574, 594, 594, 688, 688], "q = (1/2, 1/2, 1/2)": [40, 40, 53, 53, 68, 68, 70, 70, 82, 82, 97, 97, 103, 103, 121, 121, 139, 139, 142, 142, 161, 161, 174, 174, 187, 187, 200, 200, 236, 236, 243, 243, 259, 259, 269, 269, 294, 294, 310, 310, 333, 333, 344, 344, 385, 385, 398, 398, 453, 453, 488, 488, 524, 524, 560, 560, 608, 608, 692, 692]}, "dispersion_cm-1": {"(ζ, 0, 0)": {"ζ = 0": [-55, 0, 0, 0, 57, 65, 71, 82, 83, 88, 94, 97, 97, 109, 112, 114, 118, 139, 142, 151, 161, 171, 174, 179, 195, 199, 204, 217, 219, 222, 233, 254, 257, 263, 267, 268, 274, 296, 307, 311, 333, 334, 335, 366, 372, 392, 420, 428, 440, 441, 480, 492, 517, 524, 549, 560, 612, 659, 677, 692], "ζ = 1/2*": [-42, -19, 28, 55, 60, 68, 72, 79, 84, 91, 94, 95, 108, 112, 113, 113, 124, 130, 140, 148, 158, 167, 176, 176, 184, 187, 194, 204, 222, 230, 239, 245, 257, 265, 270, 274, 286, 305, 315, 316, 325, 334, 336, 363, 379, 395, 410, 423, 427, 443, 475, 485, 527, 533, 548, 569, 603, 641, 689, 698], "ζ = 1": [-67, -17, 43, 64, 71, 80, 80, 84, 85, 87, 92, 99, 102, 109, 117, 118, 136, 137, 139, 149, 152, 155, 159, 169, 176, 182, 213, 216, 223, 228, 233, 244, 254, 268, 271, 283, 294, 298, 308, 310, 332, 341, 349, 358, 369, 373, 403, 419, 446, 448, 457, 476, 539, 542, 564, 575, 584, 625, 687, 716]}, "(0, ζ, 0)": {"ζ = 0": [-55, 0, 0, 0, 57, 65, 71, 82, 83, 92, 94, 97, 97, 112, 114, 114, 118, 141, 142, 147, 161, 171, 174, 179, 185, 199, 203, 214, 217, 233, 238, 254, 255, 257, 268, 273, 274, 285, 307, 324, 325, 334, 335, 365, 372, 383, 392, 428, 440, 451, 479, 492, 524, 527, 560, 578, 612, 620, 677, 711], "ζ = 1/2*": [-63, 13, 27, 52, 57, 69, 76, 83, 88, 90, 94, 101, 102, 109, 112, 114, 126, 138, 139, 149, 156, 165, 172, 173, 178, 191, 205, 206, 224, 234, 237, 246, 256, 262, 271, 275, 288, 290, 306, 312, 329, 338, 343, 362, 372, 378, 394, 426, 439, 447, 472, 483, 529, 544, 555, 578, 605, 620, 683, 713], "ζ = 1": [-67, -17, 43, 64, 71, 80, 80, 84, 85, 87, 92, 99, 102, 109, 117, 118, 136, 137, 139, 149, 152, 155, 159, 169, 176, 182, 213, 216, 223, 228, 233, 244, 254, 268, 271, 283, 294, 298, 308, 310, 332, 341, 349, 358, 369, 373, 403, 419, 446, 448, 457, 476, 539, 542, 564, 575, 584, 625, 687, 716]}, "(0, 0, ζ)": {"ζ = 0": [-55, 0, 0, 0, 57, 65, 71, 82, 83, 88, 94, 97, 97, 109, 112, 114, 125, 139, 142, 147, 161, 171, 175, 185, 190, 195, 203, 214, 217, 222, 238, 242, 254, 259, 263, 268, 274, 274, 311, 325, 331, 335, 365, 366, 371, 372, 405, 420, 440, 479, 482, 492, 517, 524, 549, 578, 598, 612, 687, 692], "ζ = 1/4*": [-38, 12, 27, 50, 63, 64, 69, 76, 79, 84, 86, 93, 98, 107, 112, 117, 129, 138, 139, 149, 166, 174, 175, 181, 189, 195, 207, 213, 215, 218, 241, 242, 253, 258, 262, 268, 272, 274, 317, 327, 331, 334, 363, 364, 367, 369, 407, 418, 448, 476, 482, 489, 518, 523, 557, 582, 591, 607, 687, 690], "ζ = 1/2": [30, 30, 47, 47, 58, 58, 75, 75, 76, 76, 86, 86, 104, 104, 113, 113, 139, 139, 145, 145, 170, 170, 172, 172, 194, 194, 213, 213, 213, 213, 249, 249, 249, 249, 268, 268, 270, 270, 328, 328, 331, 331, 361, 361, 364, 364, 413, 413, 464, 464, 484, 484, 520, 520, 574, 574, 594, 594, 688, 688]}}, "density_of_states": {"bin_width_cm-1": 40, "percent_of_modes": [3, 9, 13, 8, 10, 7, 9, 6, 6, 4, 3, 4, 2, 4, 3, 3, 0, 3], "percent_imaginary": 1.4}, "mean_frequency_cm-1": null, "zero_point_energy_meV_per_atom": null, "vibrational_entropy_J_per_K_mol_atoms": null, "isochoric_heat_capacity_J_per_K_mol_atoms": null}, "ground_state": {"method": "r²SCAN", "program": "our DFT code", "energy_above_hull_meV_per_atom": 114, "magnetic_order": "none"}, "notes_on_the_results": {"notes": ["There are imaginary modes at 3 of the 6 wavevectors that were calculated. The lowest calculated mode is 67i cm⁻¹ at the zone-boundary point q = (1, 0, 0) ≡ (0, 1, 0). It has 37% of its kinetic energy on As, 34% on La and 27% on O. O moves furthest. So the crystal would distort at 0 K, unless zero-point motion prevents it. Heat can make such a structure stable, which harmonic phonons can't show.", "The sums over the modes don't count as values, since they need every mode to be real. With every imaginary mode, which is 1.4% of all, taken as a real one of the same size, the sums over the zone give a mean frequency of 267 cm⁻¹, a zero-point energy of 49.7 meV per atom, and at 298 K an entropy of 27.5 and a heat capacity of 21.1 J/(K·mol of atoms). The lowest gap in the spectrum runs from 493 to 517 cm⁻¹.", "The remaining notes are on the crystal's structure and ground state.", "Without spin–orbit coupling, a wide gap in r²SCAN of an oxide of Bi is typically within about 10% of the measured edge of absorption."]}, "run_times": {"this_property": ["Our DFT code, r²SCAN single point (20 atoms, 64 k-points): 34 s on 4 vCPUs (Intel Xeon).", "Our DFT code, r²SCAN single point, 145 runs: from 10 s (20 atoms, 64 k-points) to 2.7 min (40 atoms, 32 k-points) on 16 vCPUs, summing to 1.7 h.", "Our DFT code, r²SCAN DFPT permittivity and Born charges with their ground state (20 atoms, 48 k-points, further k-points of its own for the field's response): 23 s on 16 vCPUs (Intel Xeon).", "phonopy, phonon spectrum and thermal properties from given force constants (20 atoms): 4 s on 4 vCPUs (AMD EPYC).", "phonopy, phonon density of states from given force constants (20 atoms): 2 s on 4 vCPUs (AMD EPYC).", "phonopy, phonon dispersion from given force constants (20 atoms): 2 s on 4 vCPUs (AMD EPYC).", "Together these used 28 vCPU-hours."]}}